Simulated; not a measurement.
{"formula": "Ga2O3", "space_group": "C2/m", "property": "point defect", "of": {"defect": "Mo on Ga's site", "site": ["Ga", "4i", 0.0905, 0, 0.2948]}, "method": {"name": "r²SCAN supercell at one k-point, searched from several starting structures in PBEsol, corrected for its size, and set against HSE06's band edges, with the energies of the states that are stable or nearly so from a larger supercell of 160 atoms", "program": "VASP 6.6.1, with our DFT code for the band edges and the permittivity, and pydefect 0.10.1 for the correction", "known_error": "Twenty-nine levels of Ti to Cu, nearly all in tetrahedral semiconductors, were 0.2 eV from measured ones on average, but both in gaps of over 3.5 eV were 0.8 too high; formation energies were 0.5 eV off for Schottky and Frenkel pairs, nearly all in halides, and a like calculation of neutral oxygen vacancies was 0.8 eV off; those tests had no larger supercell and no 4d or 5d guest."}, "notes": ["Where Mo has a partly filled d or f shell, its levels are less sure, since r²SCAN misplaces such a shell.", "The remaining notes are on the crystal's structure and ground state.", "The gap in r²SCAN is typically 20 to 30% too narrow, by our tests."], "caution": "Some of these results are doubtful; see the notes after them.", "values": {"host_band_gap_eV": 4.18, "stable_charges": [3, 2, 1, 0], "further_charges_may_be_stable": true, "transition_levels": [{"charges": "+3/+2", "above_valence_band_eV": 1.76, "below_conduction_band_eV": 2.42}, {"charges": "+2/+1", "above_valence_band_eV": 2.76, "below_conduction_band_eV": 1.42}, {"charges": "+1/0", "above_valence_band_eV": null, "below_conduction_band_eV": null}], "formation_energy_with_fermi_level_at_valence_band_top_eV": {"+3": -5.92, "+2": -4.17, "+1": -1.41, "0": null}, "formation_energy_with_fermi_level_in_mid_gap_eV": 0.01, "growth_for_these_energies": {"favours_the_defect": "most", "chemical_potentials_from_elements_at_0_K_eV": {"Mo": -0.07, "Ga": -0.53}, "in_equilibrium_with": ["solid Mo₃Ga from the Materials Project", "solid MoO₂ from the Materials Project"]}, "unpaired_electrons": {"+3": 0, "+2": 1, "+1": 2}, "capture_of_a_carrier": {"charge_before": 3, "captures": "electron", "zero_phonon_line_eV": 2.42, "relaxation_energy_eV": 1.02, "mean_phonon_energy_meV": 83, "huang_rhys_factor": null, "classical_barrier_to_nonradiative_capture_eV": 0.48, "emission_peak_if_radiative_eV": 1.4, "emission_width_at_300_K_eV": 0.71}}, "structure": {"cell": {"a": 12.255, "b": 3.039, "c": 5.808, "beta": 103.81}, "sites": [["Ga", "4i", 0.0905, 0, 0.2948], ["Ga", "4i", 0.3413, 0, 0.1855], ["O", "4i", 0.1642, 0, 0.6092], ["O", "4i", 0.1733, 0, 0.0635], ["O", "4i", 0.4963, 0, 0.7562]], "relaxed_in": "r²SCAN", "starting_structure": "a measured one from the Crystallography Open Database"}, "ground_state": {"method": "r²SCAN", "program": "our DFT code", "energy_above_hull_meV_per_atom": 0, "magnetic_order": "none"}, "notes_on_the_results": {"notes": ["Charges from +3 to −1 were calculated, in a supercell of 80 atoms whose images lie 9.5 Å apart. There, at one mean-value k-point, away from Γ, VASP relaxed 56 defect structures with PBEsol, and then, with r²SCAN, the best at each charge that the defect held. A relaxation stops, often at its first step in the second functional, once it is predicted to gain under 4 meV more in the first or 8 meV in the second, and that gain is counted. One that runs out of steps may have up to 50 meV left. The size correction (after Kumagai and Oba) uses a static permittivity of 10.0 to 12.4 by axis. Each of two sites of Ga had its own search through the charges. The numbers here are for the site Ga1, on which the defect costs least in PBEsol at a charge of +3.", "Aligned by the mean electrostatic potential, HSE06's valence-band top lies 0.85 eV below r²SCAN's, and its conduction-band bottom 0.33 eV above r²SCAN's, whose gap is 3.00 eV with the supercell's settings. Unless it is said below, a deep level stays put while those edges move, so its depth changes by that edge's shift.", "With r²SCAN, VASP also relaxed the states that are stable or nearly so in a larger supercell, of 160 atoms whose images lie 12.2 Å apart, and corrected them likewise. That changed their energies by +0.10 eV at +3, +0.03 eV at +2, 0.00 eV at +1 and +0.01 eV at 0. The results include those changes, while the structures, the relaxation that follows a capture and any other state's energy are the first cell's. Counting from the valence-band top, the first cell alone gave (+3/+2) at 1.83 eV; (+2/+1) at 2.78 eV; (+1/0) not settled.", "The level (+1/0) isn't given: a further electron may well be held like the one before it, but this method can't show how deeply. It isn't known whether the defect can turn negative.", "At a charge of +3, it has 4 O at 1.77 Å, where Ga had 4 O at 1.83 to 1.87 Å. At a charge of +2, with one unpaired electron and 87% of the atoms' spin on one Mo, it has 4 O at 1.80 to 1.87 Å, where Ga had 4 O at 1.83 to 1.87 Å, and lies 0.3 Å off the site. At a charge of +1, with two unpaired electrons and 87% of the atoms' spin on one Mo, it has 4 O at 1.87 to 1.95 Å, where Ga had 4 O at 1.83 to 1.87 Å, and lies 0.3 Å off the site.", "At a charge of +3 the defect can capture an electron from the conduction-band bottom, which frees 2.42 eV. The atoms then move, by 4.0 amu^½ Å in mass-weighted distance, and give 1.02 eV to phonons, so the emission peaks at 1.40 eV. Of that relaxation, 0.31 eV is the correction for the cell's size, mostly for the ions' polarisation beyond it. The motion and its forces are only those within the cell. By the forces that set off that motion, the phonons' mean energy is 83 meV, and so the Huang–Rhys factor is 12. That makes the band 0.69 eV wide at half its height in the cold, and 0.71 eV at 300 K. The two states' parabolas cross 0.48 eV up, which is the classical barrier to capture without light. Any error in HSE06's gap passes into these energies. Stiff modes rule the phonons' mean energy, and far softer ones the atoms' motion, so that Huang–Rhys factor can't be trusted. This isn't the light of a transition within Mo's own d or f shells, which wasn't calculated. In our tests in GaN, this method's emission peaks were 0.15 to 0.9 eV too low.", "The levels on the other site are only for information, and are from r²SCAN's energies in the first supercell, counted from HSE06's valence-band top. On Ga2 it costs 0.28 eV less in mid-gap, and has (+3/+2) at 1.27 eV; (+2/+1) at 2.26 eV; (+1/0) at 3.25 eV.", "These further numbers aren't settled. By r²SCAN's own states, at +3, +2, +1 and 0, (+1/0) lies 0.11 eV inside the conduction band.", "These numbers aren't settled, and are only for information. With the Fermi level at the valence-band top, the formation energy came out at 2.74 eV or less at a charge of 0. A bound isn't a run's energy, but that of the next charge with a weakly bound carrier added.", "O₂ is taken as no richer than at 1000 K and 1 bar, and all else is at 0 K. With the Fermi level less than 2.08 eV above the valence-band top its energy is below zero, so it would form until it had pushed the Fermi level back.", "The size correction reaches 1.9 eV in the first supercell, so the energy at a charge of +3 is less sure. Each charge's spin was chosen at a k-point that splits degenerate levels, and in PBEsol unless another came close there, so a higher one may be the true one. Only the nearest neighbours are listed, so longer bonds may be left out. An element's sites are numbered in the order in which the structure lists them. HSE06 often makes so wide a gap too narrow, by a few tenths of an eV or, in the widest, by over 2 eV, so levels may lie further from one edge or both than is given, and one just inside the true gap may be missed. The edges' error also passes into the formation energies of charged states, and of those with a shallow or localised carrier.", "The functionals r²SCAN, HSE06 and DD-RSH-CAM agree that this defect can turn positive (a donor level), and that it is stable at a charge of +3, +2, +1 and 0. A level counts here however deep it is, and needn't dope the crystal. Further charges may be stable in r²SCAN and HSE06. Of the levels that can be compared, (+2/+1) differs most: r²SCAN, HSE06 and DD-RSH-CAM put it 66%, 63% and 59% of the way up their gaps, and differ by 7% of the gap. Levels that aren't settled in r²SCAN or HSE06 are left out of this comparison, and the functionals may differ more on those. These results aren't independent: each hybrid starts from r²SCAN's structures and spins and tries no other charge, and r²SCAN takes HSE06's band edges.", "Across a series of dopants on Ga's site in this crystal, r²SCAN and HSE06 agree on the trend of the levels that both give as values. Among 8 dopants, 25 pairs of those levels have the same charges and lie at least 5% of the gap apart in some functional, and both put 25 of these pairs in the same order. That leaves out any level that one of them doesn't settle, on which they may agree less. On whether a dopant can turn positive, negative, both or neither anywhere in the gap, they agree for 9 of the 10 whose stable charges both give. DD-RSH-CAM has too few of those levels to be compared."]}, "run_times": {"this_property": ["Our DFT code, r²SCAN single point (10 atoms, 96 k-points): 14 s on 4 vCPUs (Intel Xeon).", "Our DFT code, HSE06 single point with band energies (10 atoms, 72 k-points, bands at 5 k-points): 32 s on 16 vCPUs (Intel Xeon).", "Our DFT code, r²SCAN single point with band energies (10 atoms, 200 k-points, bands at 4 k-points): 5 s on 4 vCPUs (Intel Xeon).", "Our DFT code, r²SCAN DFPT Γ-point phonons, permittivity and Born charges with their ground state (10 atoms, 96 k-points, further k-points of its own for the field's response): 20 s on 16 vCPUs (Intel Xeon).", "pydefect, finite-size charge corrections, 64 runs: 1 to 3 s each on 4 vCPUs (AMD EPYC), summing to 2.0 min.", "Its runs, timed or not, include those on the perfect crystal, and any on an element, but not those behind its hull of competing phases."]}}